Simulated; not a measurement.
{"formula": "Sr2NiIrO6", "space_group": "Fm-3m", "property": "Mössbauer parameters", "of": {"nucleus": "193Ir"}, "method": {"name": "r²SCAN", "program": "dft", "known_error": "These runs use the DFT code's usual PAW data, as the ground state did."}, "notes": ["The hyperfine field rests on the calculated magnetic order, leaves out its orbital and dipolar parts, which can be as large, and isn't given as a value. It has hardly been tested at this nucleus, and may be several times off.", "Spin–orbit coupling is left out, which can move the gradients at and beside Ir. In our tests it moved some heavy elements' by next to nothing, and Bi's in Bi₂Se₃ by over half.", "The gradients are those of the magnetic state, whose order, uneven filling of the orbitals or slight distortion can give a site a gradient or an asymmetry that the structure's symmetry forbids.", "The gradient at Ir depends on how its open d shell is filled, which spin–orbit coupling, left out here, can change. In our tests on four salts of Fe with nearly degenerate d orbitals, the splittings were mostly 1.6 to 3 times too large.", "The remaining notes are on the crystal's structure and ground state.", "The magnetic orders were compared without spin–orbit coupling, which is strong on Ir, and can change which is lowest.", "r²SCAN+U can choose the wrong magnetic order, or give one to a crystal that really has none."], "caution": "The crystal's structure or ground state is in some doubt; see the notes after the results.", "structure": {"cell": {"a": 7.871}, "sites": [["Sr", "8c", 0.25, 0.25, 0.25], ["Ni", "4a", 0, 0, 0], ["Ir", "4b", 0.5, 0.5, 0.5], ["O", "24e", 0.2562, 0, 0]], "relaxed_in": "r²SCAN+U (U = 2.4 eV on Ni)", "starting_structure": "a calculated one from the Open Quantum Materials Database"}, "values": {"sites": {"Ir": {"isomer_shift_mm_per_s": 0.75, "quadrupole_splitting_mm_per_s": 0.18, "Vzz_1e21_V_per_m2": 1.19, "asymmetry": 0, "Vzz_axis": "along ⟨100⟩ (towards a neighbouring O)", "contact_hyperfine_field_T": null}}}, "ground_state": {"method": "r²SCAN+U", "program": "dft", "energy_above_hull_meV_per_atom": 8, "magnetic_order": "antiferromagnetic"}, "notes_on_the_results": {"notes": ["The parameters are for atoms at rest. Velocities are for the γ ray of 73 keV. They are calculated without the U, on the structure and in the magnetic order that r²SCAN+U gave. The splitting has the sign of eQVzz, for the ground level's tabulated quadrupole moment Q of +751 mb (Stone, IAEA, INDC(NDS)-0833, 2021).", "At Ir the calculation gives a contact hyperfine field of size 55.8 T.", "By Löwdin's projections in the DFT code, Ir's d orbitals hold 6.58 electrons, and dxy + dx²−y² − (dxz + dyz)/2 − dz² is 0.00, with z along the axis of Vzz. These counts move charge from anions to cations, so they compare only between sites with like neighbours, and to about 0.03 electron. A positive imbalance makes Vzz more positive, but uneven p orbitals, which aren't counted, often outweigh it.", "The isomer shift is against Ir metal, from the density at the nucleus by a straight line that is fitted to the measured shifts of 7 sites. So few sites make the known error itself unsure, and five of them are complex ions, which we calculated in salts of our own choice.", "The structure's symmetry would allow no gradient at Ir, but the magnetic order, or a distortion too slight to be shown, breaks that symmetry.", "The remaining notes are on the crystal's structure and ground state.", "The crystal lies 8 meV per atom above another structure of this formula, one from the Materials Project in space group I4/m.", "In its magnetic order, a distortion shifts atoms by up to 0.01 Å, which is averaged out in the structure that is given.", "The crystal has moments on Ir, which has no U, and in our tests on such compounds the gap in r²SCAN+U was typically a third of HSE06's."]}, "run_times": {"this_property": ["r²SCAN single point with electric field gradients (40 atoms, 100 k-points, spin-polarised): 1.8 min on 4 vCPUs (Intel Xeon).", "r²SCAN single point (40 atoms, 16 k-points, spin-polarised): 26 s on 4 vCPUs (AMD EPYC).", "r²SCAN single point (40 atoms, 100 k-points, spin-polarised): 21 s on 16 vCPUs (AMD EPYC).", "r²SCAN single point (40 atoms, 100 k-points, spin-polarised): 37 s on 16 vCPUs (AMD EPYC).", "Together these used 24 vCPU-minutes."]}}